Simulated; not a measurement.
{"step": "Ru(cymene)(tmm)* → Ru(cyclo[C(C(CH3)2)CHCHC(CH3)CHCH])(tmm)* + H*", "covered_by": "H*, 8 in the cell, or 5.0 a nm²", "abbreviations": {"tmm": "trimethylenemethane, C4H6", "cymene": "p-cymene, C10H14"}, "face": "Ru(0001)", "about": "Part of a network of reactions for the thermal atomic layer deposition of Ru on itself. The slab was cut from the crystal at rev-vdW-DF2's lattice (a = 2.711, c = 4.276 Å), and is 6.4 Å thick, with its lowest 50% of atoms held. In rev-vdW-DF2's tests of this slab with Cl, CO and an adatom, a finer k-mesh than the energies' moved an energy of adsorption by up to 0.01 eV (0.5%), a wider cell (where the site was the same) by 0.01 eV (0.6%), and more held layers by 0.07 eV (3.3%), where the percentages are of those energies' mean size.", "method": "Plane-wave PAW DFT in our DFT code. rev-vdW-DF2 made the structures and vibrations, from starts that learned potentials proposed, and r²SCAN+rVV10, optB88-vdW and RPBE are single points on those structures. optB88-vdW is close kin to rev-vdW-DF2, so their agreement shows little. RPBE has no dispersion, so it binds large fragments too weakly, to the slab and to each other. A star marks what is adsorbed. Energies are electronic, with no zero-point energy unless they say so. PET-MAD ran with D3 dispersion. The slab is Ru100, with its lowest 50 atoms held, in a cell of 1.59 nm² by 25 Å, with a dipole correction. Its k-mesh is 2×2 shifted for structures and 3×3 shifted for energies, which are extrapolated from a Gaussian smearing of 0.2 eV. Each energy had a search for lower electronic states. rev-vdW-DF2's also tested for a magnet, and the other methods have spin only where it found one. In a bond or a structure the slab's atoms are marked (s) and the layer's (l), and z is from the slab's highest atom under the layer alone. Atoms count as bonded within 1.22 times the sum of their covalent radii plus 0.1 Å, and hollows of different stacking aren't told apart. Wavenumbers are with the slab held still, so by the reduced mass the stretch of a bond to one of its atoms is too low, by up to about half where that atom is much the lighter. The layer is held still too, so the stretch of a heavy atom's bond to one of its light atoms can be several times too low. The layer's copies are spectators, and whatever the equation names is added to them. Every structure has that same count, which stay whole on the slab but are arranged anew, and its energy is taken against the layer alone, as its own search arranged it, which needn't be the lowest way. What is added can squeeze the spectators into the rest of a small cell, which can cost more than on a wide face at this coverage. Only a metal atom that is added, bare or in a complex, may bond to spectators, and not if one of its ligands is their like. Any other bond to one counts as another species, and so as another step. Whether such a layer would form, or last at a process's temperature, isn't tested here. Each reactant and product is at its lowest found, in a cell of its own with the whole layer. But Ru(cymene)(tmm)* was sought by landing the free molecule, so a lower form may lie behind a barrier. A path may pass through such a form, and the values still count from the given one.", "the_layer_alone_in_rev-vdW-DF2": {"copies_by_their_bonds": {"H to 3 Ru": 8}}, "search": "The learned potential PET-MAD began 18 scans and 40 guesses with the bonds half made, tried tops in 64 further arrangements of the spectators, and refined the lowest. DFT tried 3 of its lowest paths, and a lower one may exist. Moves between sites, of the spectators too, are taken to be faster than the step.", "known_errors": ["Against 15 barriers of small molecules on Ru, Rh, Ir and NiAl, derived from measurements (three are those of functionals that match molecular beams, one of them RPBE), the mean absolute error was 0.41 eV (46% of the mean size) in rev-vdW-DF2, 0.50 (55%) in r²SCAN+rVV10, 0.35 (39%) in optB88-vdW and 0.16 (18%) in RPBE. On average rev-vdW-DF2 put the 7 from the gas 0.56 eV (77%) too low, the 5 splittings on the surface 0.29 eV (31%) too low and the 3 recombinations 0.28 eV (22%) too high. In rev-vdW-DF2, 29 differences between them of over 0.2 eV (0.87 on average) were 58% off, and 86% had the right sign. So rev-vdW-DF2 missed our pass mark (0.2 eV and 25%, with differences under 50% off and 85% right in sign). RPBE met it. Trends between faces are barely tested. No measured case had a halogen, a precursor or a large ligand, or was on Mo or a silicide.", "In all 26 whole reactions that were checked against tabulated enthalpies (of metal halides, carbonyls and RuO₄), all four methods put the way from the gaseous precursor to the film too far uphill, by a mean 1.6 to 1.9 eV a molecule (47% to 57% of the mean size). Their spread doesn't show this error, and how it's shared among the steps is unknown.", "That check is of clean faces. Among spectators only two values were checked, water's binding among O on Ru and CO's barrier to burning among O on Rh (with 0.44 of a layer, against the measured 0.5), and the mean absolute error was 0.18 eV (20% of the mean size) in rev-vdW-DF2, 0.33 (37%) in r²SCAN+rVV10, 0.18 (21%) in optB88-vdW and 0.27 (30%) in RPBE. These are too few for a pass.", "A lower arrangement may exist. A fragment that is no step's reactant has seldom had such a start.", "Of 161 random states and tops on covered faces, a search twice as long from another seed found one lower by over 0.1 eV for 29 (18%), by 1.12 eV at most, and only a higher one for 25. It found one for 1 of the 2 that had none.", "In 14 random cases with no spin in the narrower cells, VASP's r²SCAN+rVV10 gave the saddles' heights over their two ends within 0.008 eV of this program's on average (1.0% of their mean size), and 0.04 eV at worst."], "outcome": "The top is a saddle that was converged on DFT's forces, with a negative curvature along its mode. DFT relaxations from its two sides gave the structures before and after it. Those could stop at 0.05 eV/Å, so either may be a shelf and no true minimum.", "top_above_the_reactants_eV": {"covered": {"rev-vdW-DF2": 0.18, "r²SCAN+rVV10": 0.15, "optB88-vdW": 0.28, "RPBE": 0.35, "range": "0.20 eV, 83% of their mean size (0.13 eV without RPBE)"}, "clean": {"rev-vdW-DF2": 0.2, "r²SCAN+rVV10": 0.18, "optB88-vdW": 0.29, "RPBE": 0.38}}, "top_above_the_free_molecule_eV": {"covered": {"rev-vdW-DF2": -1.46, "r²SCAN+rVV10": -1.95, "optB88-vdW": -1.32, "RPBE": 1.57, "range": "3.52 eV, 223% of their mean size (0.63 eV without RPBE)", "signs": "differ, but only by RPBE's"}, "clean": {"rev-vdW-DF2": -1.6, "r²SCAN+rVV10": -2.1, "optB88-vdW": -1.45, "RPBE": 1.41}}, "rise_of_the_top_from_the_clean_face_eV": {"rev-vdW-DF2": 0.14, "r²SCAN+rVV10": 0.15, "optB88-vdW": 0.13, "RPBE": 0.16, "range": "0.03 eV, 21% of their mean size (0.02 eV without RPBE)", "signs": "agree"}, "rates": {"about": "By transition-state theory, at kT/h over the highest in free energy of the top and the two sides, with no tunnelling, diffusion or count of equivalent paths. Where two fragments meet, a constant is per site, and is to be multiplied by both coverages. The adsorbate's atoms vibrate harmonically on a rigid slab, with imaginary modes and those under 50 cm⁻¹ raised to that, which understates the entropy of what is loosely bound. They leave out the layer's own vibrations and the entropy of its arrangements. The products apart have no energy here, so no rise to them is counted.", "°C": [200, 300, 400], "forward": {"rev-vdW-DF2_zero_point_change_to_the_top_eV": -0.14, "rev-vdW-DF2_prefactor_over_the_top_at_300_°C_per_s": "4.6e+12", "log10_rate_constant_per_s": {"rev-vdW-DF2": [12.2, 12.3, 12.4], "r²SCAN+rVV10": [12.5, 12.6, 12.6], "optB88-vdW": [11.1, 11.4, 11.6], "RPBE": [10.3, 10.8, 11.1], "range": [2.2, 1.8, 1.5], "range_without_RPBE": [1.4, 1.2, 1.0]}}, "from_the_gas": {"about": "Of an ideal gas that is trapped at every collision, and then either leaves or takes this step, on 15 sites a nm². It assumes a free way to where the path begins, which may be a ready hole in the layer, so the real chance may be orders of magnitude lower.", "collisions_per_site_and_s_at_10_Pa": [4700.0, 4300.0, 4000.0], "log10_chance_per_collision_if_the_way_in_is_free": {"rev-vdW-DF2": [0.0, 0.0, 0.0], "r²SCAN+rVV10": [0.0, 0.0, 0.0], "optB88-vdW": [0.0, 0.0, 0.0], "RPBE": [-21.1, -18.4, -16.4], "range": [21.1, 18.4, 16.4], "range_without_RPBE": [0.0, 0.0, 0.0]}}}, "in_rev-vdW-DF2": {"apart": {"Ru(cymene)(tmm)*": "C to 1 Ru (×3); H to 1 Ru", "H*": "H to 3 Ru"}, "along_the_path": {"before": {"eV_against_the_top_on_the_structures_mesh": -0.19, "parting_C22–H23_Å": 1.15, "bonded": "C to 1 Ru (×3); H to 1 Ru"}, "top": {"eV_against_the_top_on_the_structures_mesh": 0.0, "parting_C22–H23_Å": 1.44, "bonded": "C to 1 Ru (×4); H to 1 Ru"}, "after": {"eV_against_the_top_on_the_structures_mesh": -0.6, "parting_C22–H23_Å": 2.34, "bonded": "C to 1 Ru (×4); H to 3 Ru"}}, "at_the_top": {"bonds_to_the_slab_Å": {"C16–Ru(s)": [2.32], "C19–Ru(s)": [2.24], "C22–Ru(s)": [2.4], "H23–Ru(s)": [1.69], "C32–Ru(s)": [2.24]}, "own_bonds_Å": {"Ru1–C2": 2.16, "Ru1–C5": 2.03, "C2–C5": 1.44, "Ru1–C6": 2.16, "C5–C6": 1.44, "Ru1–C9": 2.19, "C5–C9": 1.44, "Ru1–C16": 2.3, "C12–C16": 1.52, "Ru1–C17": 2.22, "C16–C17": 1.46, "Ru1–C19": 2.33, "C17–C19": 1.46, "Ru1–C21": 2.35, "C19–C21": 1.47, "C21–C22": 1.49, "C22–C24": 1.53, "C22–C28": 1.53, "Ru1–C32": 2.34, "C21–C32": 1.47, "Ru1–C34": 2.22, "C16–C34": 1.46, "C32–C34": 1.46}, "bader_charge_e": -0.17, "bader_charges_e": {"Ru1": 0.67, "C2": -0.13, "C5": -0.07, "C6": -0.13, "C9": -0.14, "C12": 0.03, "C16": -0.14, "C17": -0.13, "C19": -0.19, "C21": -0.1, "C22": -0.05, "C24": 0.02, "C28": 0.02, "C32": -0.19, "C34": -0.13}, "work_function_eV": {"the_layer_alone": 5.3, "with_it": 4.13}, "wavenumbers_cm-1": "762i 42 48 51 80 86 101 114 139 154 173 176 203 228 235 238 253 282 284 304 345 355 370 372 386 409 411 431 440 462 469 482 566 572 606 643 726 735 748 751 762 766 788 852 854 860 880 891 910 920 924 933 934 975 987 997 1009 1013 1028 1033 1059 1096 1129 1131 1216 1218 1264 1279 1330 1332 1340 1341 1344 1359 1377 1385 1400 1413 1417 1427 1428 1437 1445 1445 1453 1836 2857 2895 2903 2941 2971 2977 2977 3008 3011 3024 3027 3029 3032 3034 3093 3095 3109 3111 3116", "to_the_nearest_spectators_Å": ["H15–H(l) 2.64", "H27–H(l) 3.03", "H30–H(l) 3.07"], "structure_Å": "Ru1 0.00 0.00 4.05; C2 1.21 0.78 5.65; H3 1.27 1.87 5.67; H4 2.16 0.26 5.80; C5 -0.01 0.14 6.07; C6 -1.20 0.82 5.64; H7 -1.22 1.92 5.66; H8 -2.17 0.34 5.77; C9 -0.03 -1.28 5.83; H10 -0.96 -1.82 5.98; H11 0.88 -1.85 6.00; C12 0.06 2.94 2.83; H13 0.16 2.99 3.93; H14 0.91 3.50 2.40; H15 -0.86 3.48 2.55; C16 0.03 1.52 2.32; C17 -1.21 0.75 2.34; H18 -2.15 1.28 2.51; C19 -1.26 -0.71 2.21; H20 -2.19 -1.18 2.52; C21 -0.02 -1.50 2.24; C22 -0.04 -2.98 2.44; H23 -0.02 -4.00 1.43; C24 -1.31 -3.49 3.11; H25 -2.22 -3.25 2.54; H26 -1.41 -3.07 4.12; H27 -1.27 -4.59 3.19; C28 1.21 -3.52 3.14; H29 1.30 -3.09 4.15; H30 1.14 -4.62 3.23; H31 2.14 -3.31 2.58; C32 1.25 -0.75 2.22; H33 2.17 -1.25 2.51; C34 1.24 0.71 2.34; H35 2.20 1.21 2.52; Ru(s) -0.03 1.66 0.00; Ru(s) -1.42 -0.69 -0.02; Ru(s) -0.03 -3.05 0.04; Ru(s) 1.37 -0.70 -0.02; H(l) -1.38 5.59 1.06; H(l) -2.76 -6.16 1.07; H(l) 2.65 -6.16 1.05"}}, "notes": ["In RPBE the reactant lies above the free molecule at this structure, so barriers and rates from that state mean little there."], "doubts": ["The barrier to getting through the layer from the gas has no estimate here, and may be what limits this step."], "run_times": ["a search for a fragment's layers with the learned potential PET-MAD (138 atoms): 2,236 s on 16 vCPUs (AMD EPYC).", "anneals by molecular dynamics, and relaxations with a learned potential, and not DFT (108 atoms): 97 s on one shared H100.", "relaxations with a learned potential, and not DFT (108 atoms): 1 s on one shared H100.", "rev-vdW-DF2 relaxation of a slab in our DFT code, 5 runs (108 atoms): 61 to 233 s each on 16 vCPUs (AMD EPYC, Intel Xeon).", "rev-vdW-DF2 single point on a slab in our DFT code, with a search for lower electronic states, 3 runs (108 atoms): 51 to 1,059 s each on 16 vCPUs (AMD EPYC).", "a search for a fragment's poses with the learned potential PET-MAD (135 atoms): 1,266 s on 16 vCPUs (AMD EPYC).", "a search for a step's saddles with the learned potential PET-MAD, 2 runs (135 to 143 atoms): 1,115 to 1,693 s each on 16 vCPUs (AMD EPYC, Intel Xeon).", "a search for a fragment's poses among spectators with the learned potential PET-MAD (143 atoms): 504 s on 16 vCPUs (AMD EPYC).", "rev-vdW-DF2 search for a saddle and its ends in our DFT code, with the learned potential PET-MAD choosing the steps (143 atoms): 1,823 s on 16 vCPUs (AMD EPYC).", "r²SCAN+rVV10 single point on a slab in our DFT code, with a search for lower electronic states, 2 runs (108 to 143 atoms): 296 to 541 s each on 16 vCPUs (AMD EPYC, Intel Xeon).", "optB88-vdW single point on a slab in our DFT code, with a search for lower electronic states, 2 runs (108 to 143 atoms): 98 to 273 s each on 16 vCPUs (AMD EPYC, Intel Xeon).", "RPBE single point on a slab in our DFT code, with a search for lower electronic states, 2 runs (108 to 143 atoms): 94 to 99 s each on 16 vCPUs (AMD EPYC).", "a run of our DFT code that needed more memory (143 atoms): 3,925 s on 16 vCPUs (Intel Xeon).", "rev-vdW-DF2 single point on a slab in our DFT code, with a search for lower electronic states (143 atoms): 1,341 s on 32 vCPUs (Intel Xeon).", "rev-vdW-DF2 force constants of an adsorbate by finite differences in our DFT code, 6 runs (143 atoms): 1,091 to 2,151 s each on 16 vCPUs (AMD EPYC, Intel Xeon)."]}